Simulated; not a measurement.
{"formula": "Ba2CaFeO6", "space_group": "Fm-3m", "property": "lattice thermal conductivity", "of": {"temperature_K": 600}, "method": {"name": "the phonons' Boltzmann equation with three-phonon, four-phonon and isotope scattering but none by electrons or spins, and wave-like tunnelling between branches, on forces from r²SCAN+U", "program": "The DFT code, phono3py 4.13 and FourPhonon 1.3, with our own scripts for the force constants", "known_error": "In our test on six metals, against the lattice's part in published calculations that have the electrons' scattering, three came within 15% and three were about 2 to 4 times too high, and four carbides and nitrides that we checked for their high values were 4 to 9 times too high."}, "notes": ["The crystal is taken as perfectly ordered, and any mixing of its elements on one kind of site, as in a solid solution, would usually lower the conductivity, and greatly if their masses differ widely.", "The conductivity is a mean over directions, for the perfect lattice as it is at 0 K, whether or not that survives to this temperature.", "The force constants were fitted to the forces in 52 randomly displaced supercells, without the long-range forces of Born charges, which need a gap.", "The forces are those of the ferromagnetic state that was calculated, at 0 K. Heat that the spins carry is left out, and so is their scattering of phonons. That scattering would lower the lattice's part, above all where the spins are disordered.", "The strongest bonds set the cubic forces' share, which says little of a loosely held atom.", "The carriers' medians are weighted by the heat that each mode carries, and that of the free path needn't be the product of the other two. These medians follow whichever modes still carry the heat, so more scattering can raise them.", "Branches are counted from the lowest at each wavevector.", "The phonons' mesh has 729 wavevectors, and a listed mode's share of the heat is that of all its equivalent wavevectors together. The modes nearest Γ also stand for the longer waves that the mesh misses, so their shares, and those of the lowest frequencies, depend on the mesh. The four-phonon rates are sampled at random, so the lifetime and share of a mode that is scattered mostly that way can be far off.", "Tunnelling between branches is in the conductivity, and is left out of the shares of the heat and of the medians.", "The heat capacity and the diffusivity too are the vibrations' alone.", "The supercells' electrons are smeared by 0.2 eV, which weakens any anomaly that comes from the Fermi surface.", "Wavevectors q are in the reciprocal axes of the conventional cell.", "The remaining notes are on the crystal's structure and ground state.", "r²SCAN+U can choose the wrong magnetic order, or give one to a crystal that really has none."], "caution": "Some of these results are doubtful; see the notes after them.", "structure": {"cell": {"a": 8.237}, "sites": [["Ba", "8c", 0.25, 0.25, 0.25], ["Ca", "4a", 0, 0, 0], ["Fe", "4b", 0.5, 0.5, 0.5], ["O", "24e", 0.2753, 0, 0]], "relaxed_in": "r²SCAN+U (U = 2.5 eV on Fe)", "starting_structure": "a calculated one from the Open Quantum Materials Database"}, "values": {"conductivity_W_per_m_K": 2.1, "isotopically_pure_conductivity_W_per_m_K": 2.1, "conductivity_in_100_nm_grains_W_per_m_K": 1.6, "frequency_below_which_heat_is_carried_in_100_nm_grains_cm-1": {"50%": 52, "90%": 247}, "percent_of_heat_by_the_lowest_three_branches_in_100_nm_grains": 72, "lattice_thermal_diffusivity_mm2_per_s": 0.75, "isochoric_heat_capacity_MJ_per_m3_K": 2.82, "heat_carriers": {"median_free_path_nm": 27, "median_speed_km_per_s": 2.9, "median_lifetime_ps": 9.7, "percent_of_heat_capacity_that_carries_half_the_heat": 0.43}, "frequency_below_which_heat_is_carried_cm-1": {"50%": 46, "90%": 176}, "percent_of_heat_by_frequency_cm-1": {"0 to 50": 52, "50 to 100": 29, "100 to 150": 4, "150 to 200": 8, "200 to 250": 1, "250 to 300": 1, "300 to 350": 0, "350 to 400": 3, "over 400": 3}, "percent_of_heat_by_branch": {"1": 27, "2": 29, "3": 23, "4": 1, "5": 1, "6": 0, "7 to 30": 19}, "modes_that_carry_the_most_heat": [{"branch": 3, "at": "q = (1/9, 1/9, 1/9)", "equivalent_wavevectors": 8, "frequency_cm-1": 43, "speed_km_per_s": 4.9, "lifetime_ps": 16, "percent_of_heat": 12.2}, {"branch": 1, "at": "q = (1/9, 1/9, 1/9)", "equivalent_wavevectors": 8, "frequency_cm-1": 27, "speed_km_per_s": 3.3, "lifetime_ps": 20, "percent_of_heat": 7.0}, {"branch": 2, "at": "q = (1/9, 1/9, 1/9)", "equivalent_wavevectors": 8, "frequency_cm-1": 27, "speed_km_per_s": 3.3, "lifetime_ps": 20, "percent_of_heat": 7.0}, {"branch": 3, "at": "q = (2/9, 0, 0)", "equivalent_wavevectors": 6, "frequency_cm-1": 52, "speed_km_per_s": 4.6, "lifetime_ps": 14, "percent_of_heat": 6.5}, {"branch": 2, "at": "q = (1/3, 1/9, 1/9)", "equivalent_wavevectors": 24, "frequency_cm-1": 46, "speed_km_per_s": 2.8, "lifetime_ps": 9.8, "percent_of_heat": 5.3}, {"branch": 2, "at": "q = (2/9, 2/9, 0)", "equivalent_wavevectors": 12, "frequency_cm-1": 44, "speed_km_per_s": 2.9, "lifetime_ps": 15, "percent_of_heat": 4.9}, {"branch": 1, "at": "q = (1/3, 1/9, 1/9)", "equivalent_wavevectors": 24, "frequency_cm-1": 45, "speed_km_per_s": 2.8, "lifetime_ps": 9.1, "percent_of_heat": 4.9}, {"branch": 1, "at": "q = (2/9, 0, 0)", "equivalent_wavevectors": 6, "frequency_cm-1": 27, "speed_km_per_s": 2.9, "lifetime_ps": 19, "percent_of_heat": 3.6}], "heat_capacity_weighted_anharmonic_linewidth_percent_of_frequency": 7.4, "cubic_forces_at_classical_thermal_displacements_percent_of_harmonic": 27, "four_phonon_percent_of_heat_carrying_phonons_scattering": 18, "tunnelling_percent_of_conductivity": 14}, "ground_state": {"method": "r²SCAN+U", "program": "dft", "energy_above_hull_meV_per_atom": 76, "magnetic_order": "ferromagnetic"}, "notes_on_the_results": {"notes": ["Its phonons live so long that scattering by electrons, which is left out, may well dominate. So the conductivity may be several times too high, and fall too fast with temperature.", "In r²SCAN+U the crystal has no gap, or one of under 0.1 eV. Heat that electrons carry, which is most of a good metal's, is left out, and so is their scattering of phonons. In our test, InAs, InSb and black phosphorus, whose calculated gaps are under 0.1 eV, came within 13% of their measured conductivities. Cu, TiC and θ-TaN came within 15% of the lattice's part in published calculations that have that scattering, but W was 4 times as high. Al was about 2 to 3.5 times as high as published even without it. TiN, HfN, TaC and NbC, which were checked for their high values, were 4 to 9 times as high as published lattice parts.", "The conductivity would be 22% higher without four-phonon scattering, and unchanged in the relaxation-time approximation.", "Our own correction for the longest sound waves, which phono3py's mesh samples poorly, gives 17% of the conductivity.", "The grains' walls are taken to scatter every phonon. The conductivity in grains includes 0.28 W/(m K) of tunnelling, which was calculated again with the walls' scattering added to the modes' widths.", "Tunnelling isn't calculated again for the mean values without four-phonon scattering and with one isotope of each element, but is held at 0.28 W/(m K).", "By the fitted force constants, the lowest optical mode at Γ is 111 cm⁻¹, with 100% of its kinetic energy on Ba; and the lowest mode of the waves that double the cell, at X, is 78 cm⁻¹, moving the atoms mostly along the wavevector, with 100% of its kinetic energy on Ba. A mode can be low because its atoms are heavy, so these shares needn't show which atom is held most loosely.", "At 600 K its phonons are strongly damped. Heat then also shifts their frequencies, which is left out, and can change the value by a third or more.", "A separate calculation of its harmonic spectrum, by frozen waves, found no imaginary mode at its own wavevectors.", "The remaining notes are on the crystal's structure and ground state.", "The Fe ions lie on a symmetry axis and, by a rough count from the net moment, may have their d level partly filled. Uniform strains that split it led to no clearly lower state, but no run started from a Jahn–Teller distortion that alternates from ion to ion. So r²SCAN+U could have missed a gap that needs such a distortion, or an order of the orbitals or charges.", "The crystal comes out as a metal with its U, which suits insulators: a U favours moments, and an order of charges or orbitals that would open a gap can be missed."]}, "run_times": {"this_property": ["Drawing of randomly displaced supercells: 1 s on 4 vCPUs (AMD EPYC).", "r²SCAN+U single point, 56 runs (spin-polarised): from 23 s (30 atoms, 45 k-points) to 1.7 min (50 atoms, 72 k-points) on 16 vCPUs, summing to 47 min.", "phono3py and FourPhonon, phonon Boltzmann transport with three-phonon scattering and randomly sampled four-phonon processes, after a fit of force constants to given forces (10 atoms, 729 three-phonon q-points): 82 s on 16 vCPUs (AMD EPYC).", "Together these used 13 vCPU-hours."]}}